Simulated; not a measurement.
{"formula": "KAgZrSe3", "space_group": "P2_1/m", "property": "refractive index and optical absorption", "method": {"name": "r²SCAN+rVV10 by independent particles, moved to HSE06's gap, without excitons, local fields, phonons or spin–orbit coupling", "program": "dft", "known_error": "In our tests on 54 crystals with direct gaps over 1.2 eV, it missed the refractive index measured below the gap by 3% on average, while Abbe numbers were about a quarter too high, and absorption near the edge was often only half the measured."}, "notes": ["The onsets share the error of HSE06's gap. In our tests on nine compounds of Cu with an early transition metal, HSE06 was usually too wide, by 0.3 eV on average, and in two such oxides of Ag it was within 0.25.", "The remaining notes are on the crystal's structure and ground state.", "r²SCAN+rVV10 puts Cu's and Ag's filled d levels too high, so such a compound's gap is typically 0.6 to 1.1 eV too narrow, and can close."], "caution": "Some of these results are doubtful; see the notes after them.", "structure": {"cell": {"a": 8.167, "b": 3.968, "c": 9.983, "beta": 109.27}, "sites": [["K", "2e", 0.2535, 0.25, 0.2889], ["Ag", "2e", 0.0732, 0.25, 0.6029], ["Zr", "2e", 0.6914, 0.25, 0.1605], ["Se", "2e", 0.0946, 0.25, 0.8677], ["Se", "2e", 0.5509, 0.25, 0.8688], ["Se", "2e", 0.7245, 0.25, 0.4341]], "relaxed_in": "r²SCAN+rVV10", "starting_structure": "a calculated one from the Alexandria database"}, "values": {"refractive_index_at_long_wavelengths": 2.71, "electronic_permittivity": 7.37, "refractive_index_at_589_nm": 3.24, "refractive_index_at_589_nm_by_polarisation": {"at 19° from a": 2.89, "at 38° from c": 3.22, "along b": 3.57}, "birefringence_at_long_wavelengths": 0.288, "birefringence_at_589_nm": 0.68, "abbe_number": null, "onset_of_direct_absorption_at_1_per_μm_eV": 1.63, "onset_above_band_gap_eV": 0.49, "onset_of_direct_absorption_at_10_per_μm_eV": 2.53, "direct_absorption_at_589_nm_per_μm": 5.7, "efficiency_of_an_ideal_solar_cell_0.5_μm_thick_by_direct_absorption_percent": 19.5}, "ground_state": {"method": "r²SCAN+rVV10", "program": "dft", "energy_above_hull_meV_per_atom": 0, "magnetic_order": "none"}, "notes_on_the_results": {"notes": ["Every transition is moved up by 0.46 eV, which makes the least direct gap 1.25 eV, as in HSE06. The band gap in HSE06 is 1.14 eV, and without phonons nothing is absorbed between the two.", "The transition across r²SCAN+rVV10's least direct gap, at Γ, is forbidden or nearly so: its Kane energy 2|p|²/m is under 0.01 eV. The first transition at that point whose mean Kane energy is 1 eV or more lies 1.05 eV higher.", "Direct absorption that is under 1 per μm, but can still matter in a thick piece, begins at the least direct gap of 1.25 eV.", "Some polarisation reaches 1 per μm at 1.52 eV, and at 2.08 eV all of them do, a spread of 0.56 eV. The first polarisation lies along b and the last at 16° from a, 90° apart.", "Up to 8 eV, the mean ε₂, smoothed by 0.1 eV, has peaks of 9.9 at 3.4 eV, 9.3 at 5.3 eV and 7.1 at 6.3 eV.", "Light of 589 nm lies above the direct gap, so the index there is the real part of a complex one, which we haven't tested and which can change fast with the wavelength. The mean index rises by 0.2519 from 656 to 486 nm, for an Abbe number of 8.9, which doesn't count, since the crystal absorbs at or near those wavelengths.", "Sunlight (AM1.5G) offers 42.7 mA/cm² above the band gap of 1.14 eV, of which a film 500 nm thick on a mirror, with no reflection at its front, absorbs 25.3 by direct transitions. With only the radiative loss of a perfect absorber with that gap, a film's efficiency would be 19.5%."]}, "run_times": {"this_property": ["HSE06 single point with band energies (12 atoms, 48 k-points, bands at 3 k-points): 24 s on 16 vCPUs (AMD EPYC).", "HSE06 single point (12 atoms, 48 k-points): 36 s on 16 vCPUs (Intel Xeon).", "r²SCAN+rVV10 single point with independent-particle optics (12 atoms, 120 k-points, 60-point k-mesh for the optics, 154 bands, k·p interpolation between the k-points): 15 s on 16 vCPUs (AMD EPYC).", "r²SCAN+rVV10 single point with independent-particle optics (12 atoms, 120 k-points, 1 k-point for the optics, 29 empty bands): 10 s on 16 vCPUs (AMD EPYC).", "Together these used 23 vCPU-minutes."]}}